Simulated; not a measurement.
{"formula": "Al4Sb3As", "space_group": "P-43m", "property": "point defect", "of": {"defect": "Al vacancy"}, "method": {"name": "r²SCAN+rVV10 supercell at one k-point, searched from several starting structures in PBEsol, corrected for its size, and set against HSE06's band edges, with the energies of the states that are stable or nearly so from a larger supercell of 96 atoms", "program": "VASP 6.6.1, with our DFT code for the band edges and the permittivity, and pydefect 0.10.1 for the correction", "known_error": "This sort of defect wasn't checked systematically, but donors' levels deeper than 0.1 eV were 0.4 eV from measured ones on average, and anion vacancies' 0.6 eV; formation energies were 0.5 eV off for Schottky and Frenkel pairs, nearly all in halides, and a like calculation of neutral oxygen vacancies was 0.8 eV off; those tests had no larger supercell."}, "notes": ["Charges from +1 to −3 were calculated, in a supercell of 48 atoms whose images lie 10.5 Å apart. There, at one mean-value k-point, away from Γ, VASP relaxed 26 defect structures with PBEsol, and then, with r²SCAN+rVV10, the best at each charge that the defect held. A relaxation stops, often at its first step in the second functional, once it is predicted to gain under 4 meV more in the first or 8 meV in the second, and that gain is counted. One that runs out of steps may have up to 50 meV left. The size correction (after Kumagai and Oba) uses a static permittivity of 11.3.", "The remaining notes are on the crystal's structure and ground state.", "Without spin–orbit coupling, a narrow gap in r²SCAN+rVV10 of a compound of Sb, Te, Hg or Tl can be too wide as well as too narrow.", "With spin–orbit coupling a gap in r²SCAN+rVV10 is usually too narrow, so it needn't be nearer the real one than the gap without."], "caution": "Some of these results are doubtful; see the notes after them.", "structure": {"cell": {"a": 6.035}, "sites": [["Al", "4e", 0.2402, 0.2402, 0.2402], ["Sb", "3c", 0, 0.5, 0.5], ["As", "1a", 0, 0, 0]], "relaxed_in": "r²SCAN+rVV10", "starting_structure": "an ordered model of a disordered alloy, made by putting other elements into a structure from the Materials Project or the Crystallography Open Database and relaxing it with the learned potential PET-OMat"}, "values": {"host_band_gap_eV": 1.42, "stable_charges": null, "transition_levels": [{"charges": "+1/0", "above_valence_band_eV": null, "below_conduction_band_eV": null}, {"charges": "0/-1", "above_valence_band_eV": null, "below_conduction_band_eV": null}, {"charges": "-1/-2", "above_valence_band_eV": 0.82, "below_conduction_band_eV": 0.6}, {"charges": "-2/-3", "above_valence_band_eV": 1.26, "below_conduction_band_eV": 0.15}], "formation_energy_with_fermi_level_at_valence_band_top_eV": {"+1": 2.62, "0": null, "-1": 3.0, "-2": 3.82, "-3": 5.08}, "formation_energy_with_fermi_level_in_mid_gap_eV": 2.29, "growth_for_these_energies": {"favours_the_defect": "most", "chemical_potentials_from_elements_at_0_K_eV": {"Al": -0.47}, "in_equilibrium_with": ["the phases into which the crystal would decompose, in its place", "elemental Sb", "solid AlSb from the Materials Project"]}, "opposite_growth": {"chemical_potentials_from_elements_at_0_K_eV": {"Al": 0.0}, "in_equilibrium_with": ["the phases into which the crystal would decompose, in its place", "elemental Al"], "adds_to_formation_energy_eV": 0.48}, "unpaired_electrons": {"+1": 0, "0": 1, "-1": 2, "-2": 1, "-3": 0}, "capture_of_a_carrier": {"charge_before": -2, "captures": "hole", "zero_phonon_line_eV": 0.82, "relaxation_energy_eV": 0.13, "mean_phonon_energy_meV": 28, "huang_rhys_factor": null, "classical_barrier_to_nonradiative_capture_eV": null, "emission_peak_if_radiative_eV": 0.69, "emission_width_at_300_K_eV": 0.2}}, "ground_state": {"method": "r²SCAN+rVV10", "program": "our DFT code", "energy_above_hull_meV_per_atom": 25, "magnetic_order": "none"}, "notes_on_the_results": {"notes": ["Aligned by the mean electrostatic potential, HSE06's valence-band top lies 0.21 eV below r²SCAN+rVV10's, and its conduction-band bottom 0.08 eV above r²SCAN+rVV10's, whose gap is 1.13 eV with the supercell's settings. These values leave out spin–orbit coupling, which narrows the ground state's gap by 0.18 eV. Unless it is said below, a deep level stays put while those edges move, so its depth changes by that edge's shift.", "With r²SCAN+rVV10, VASP also relaxed the states that are stable or nearly so in a larger supercell, of 96 atoms whose images lie 14.8 Å apart, and corrected them likewise. That changed their energies by 0.00 eV at +1, −0.18 eV at −1, −0.15 eV at −2 and −0.05 eV at −3. The results include those changes, while the structures, the relaxation that follows a capture and the energy of any state that wasn't run there are the first cell's. Counting from the valence-band top, the first cell alone gave (+1/0) at 0.27 eV; (0/−1) at 0.30 eV; (−1/−2) at 0.79 eV; (−2/−3) at 1.16 eV. Not all of that is settled. A still larger cell might move (−2/−3) and the formation energy by up to as much again, either way.", "Not every state passed its checks in the larger supercell: at a charge of 0, a carrier that was held in the first cell didn't stay localised there. So that cell gives no settled energy at a charge of 0. Any figure for that charge is only rough, and takes its change from the nearest states that passed, as −0.09 eV at 0. That leaves the list of stable charges and the levels (+1/0) and (0/−1) unsettled.", "At a charge of −3, its nearest As (at first 2.51 Å away) moves about 0.1 Å inwards, and its 3 nearest Sb (at first 2.65 Å away) move about 0.25 Å inwards. At a charge of −2, with one unpaired electron and 61% of the atoms' spin on two Sb, its nearest As (at first 2.51 Å away) moves about 0.1 Å inwards, and its 3 nearest Sb (at first 2.65 Å away) move about 0.25 Å inwards. At a charge of −1, with two unpaired electrons and 70% of the atoms' spin on three Sb, its nearest As (at first 2.51 Å away) moves about 0.1 Å inwards, and its 3 nearest Sb (at first 2.65 Å away) move about 0.25 Å inwards. At a charge of 0, with one unpaired electron and 59% of the atoms' spin on one Sb, its nearest As (at first 2.51 Å away) moves about 0.1 Å inwards, and its 3 nearest Sb (at first 2.65 Å away) move by up to 0.4 Å inwards, and two Sb have formed a bond of 3.30 Å. At a charge of +1, one Sb atom nearby moves 2.3 Å, into the empty site, and then has 1 As at 2.70 Å and 2 Sb at 2.86 Å.", "These energies put the crystal 25 meV per atom above its competing phases of other formulas, which is within the functional's error, so it is taken as level with them, which narrows the chemical potentials' range or fixes them.", "At a charge of −2 the defect can capture a hole from the valence-band top, which frees 0.82 eV. The atoms then move, by 2.4 amu^½ Å in mass-weighted distance, and give 0.13 eV to phonons, so the emission peaks at 0.69 eV. By the forces that set off that motion, the phonons' mean energy is 28 meV. That makes the band 0.14 eV wide at half its height in the cold, and 0.20 eV at 300 K. The classical barrier to capture and the Huang–Rhys factor are too sensitive to the small forces that were left on the initial structure to be given. Any error in HSE06's gap passes into these energies. Stiff modes rule the phonons' mean energy, so a Huang–Rhys factor made from it would be a lower bound. In our tests in GaN, this method's emission peaks were 0.15 to 0.9 eV too low.", "At a charge of −1 or above, the vacancy's holes can bond the anions around it in many ways. So further starting structures brought those anions together, or moved one towards the empty site. The most promising new structures, if any, were also relaxed in r²SCAN+rVV10, and count where it finds them clearly lower. A still lower one isn't ruled out. That near the conduction-band bottom, and at so high a charge, (−2/−3) may not lie in the gap at all, given the error of the correction for the cell's size.", "This method gives each carrier all of its band edge's move from r²SCAN to HSE06, or none of it, though a carrier may really take a part. Carriers that several atoms near the defect share, or that spread widely only in the larger supercell, are given none, which may leave the calculated state too low at a charge of 0, −1 and −2. So the energy at a charge of 0 turns on that, and isn't settled. That leaves the same results unsettled.", "These numbers aren't settled, and are only for information. The charges that came out stable are +1, 0, −1, −2 and −3. With the Fermi level at the valence-band top, the formation energy came out at 2.79 eV at a charge of 0. Counted from the valence-band top, the runs put the level (+1/0) at 0.18 eV and the level (0/−1) at 0.21 eV.", "The size correction reaches 1.7 eV in the first supercell, so the energy at a charge of −3 is less sure. No charge more positive than +1 was calculated, though one was stable low in the gap for most such vacancies that we took further, so a level may be missing. Each charge's spin was chosen at a k-point that splits degenerate levels, and in PBEsol unless another came close there, so a higher one may be the true one. At a charge of +1 it has in effect become Sb on Al's site beside a vacancy of Sb. No barrier to that change was calculated, so a plain vacancy may persist, with other levels. Only the nearest neighbours are listed, so longer bonds may be left out."]}, "run_times": {"this_property": ["Our DFT code, r²SCAN single point, 2 runs (8 atoms): 6 s (54 k-points) and 7 s (256 k-points) on 4 vCPUs (AMD EPYC).", "Our DFT code, r²SCAN single point with band energies, 3 runs (8 atoms): from 5 s (54 k-points, bands at 4 k-points) to 6 s (5×5×5 k-mesh, bands at 4 k-points) on 4 vCPUs (AMD EPYC), summing to 17 s.", "Our DFT code, HSE06 single point with band energies (8 atoms, 5×5×5 k-mesh, bands at 1 k-point): 32 s on 16 vCPUs (AMD EPYC).", "Our DFT code, r²SCAN DFPT Γ-point phonons, permittivity and Born charges with their ground state (8 atoms, 5×5×5 k-mesh, further k-points of its own for the field's response): 25 s on 16 vCPUs (AMD EPYC).", "pydefect, finite-size charge corrections, 38 runs: 2 to 3 s each on 4 vCPUs, summing to 84 s.", "Its runs, timed or not, include those on the perfect crystal, and any on an element, but not those behind its hull of competing phases."]}}